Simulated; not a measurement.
{"material": "amorphous SiO₂/largely crystalline HfO₂ with an oxide layer of Mg, at 3.6×10¹⁴ cations/cm²", "family": "thinner and thicker dipole layers between amorphous silica and largely crystalline hafnia", "design": {"dopant": "Mg", "codopant": null, "share": 50, "cations": 4}, "added_cations_1e14_per_cm2": {"Mg": 3.63}, "method": "Learned potentials made this structure. NEP89 quenched the two films, and PET-MAD relaxed them, and then, with every mass set to 25 u, melted the middle of the stack at 5000 K, held it at 3200 K for 4.5 ps, cooled it to 1400 K in 9 ps and then to 100 K, and relaxed it. r²SCAN at 500 eV (PAW, Γ point, dipole correction) then relaxed it for up to 12 steps, towards 0.12 eV/Å. Atoms tagged 0 stayed where the potentials put them, and those tagged 2 moved as one body. The undoped stacks' and crystalline oxides' values were calculated beforehand in the DFT code, with the same PAW files. A threshold shift is the vacuum step of a blank, which is the same stack with a layer of HfO₂, less this stack's. The blank's layer has as many cations as this one. What HSE06 adds to the blank is taken from a blank with eight. No cell was tested for whether bonds still join the silica to the hafnia.", "check_against_measurements": "At this dose the method failed its check. With La, Al and Y, mean shifts from the blank were 0.165 V off, where predicting no shift gives 0.166, though the three came out in the measured order. From the stack with no layer, which wasn't the check's zero, they were 0.05 V off. The measured values were interpolated or scaled from other doses, and the other elements and quantities are unchecked at this one. Measured with Mg alone, in other stacks: −0.2 V (Ritzenthaler et al., ICICDT 2015) and −0.5 V (Sato et al., VLSI Symposium 2008), both at unknown doses.", "limits": "There is no silicon channel, gate metal or fixed charge, and the layer was put at the interface by hand. The potentials have no explicit long-range electrostatics. PET-MAD's energies favour large dipoles more than r²SCAN's do, so it probably exaggerates differences between layers. The slab's free faces can set its gap. The melt's height is fixed by an assumed volume for each oxide, which the added thickness mostly repeats.", "note": "This is one small glass. Its step scatters from glass to glass by 0.6 to 1.2 V, depending on the layer, so only the mean of many is a prediction. A state's shares are as the DFT code divides it among the atoms, and another division would give other shares.", "zero_of_the_shifts": "The blank only adds HfO₂ to HfO₂, which should shift nothing, yet its vacuum step lies 0.21 ± 0.05 V from that of the stack with no layer, for an unknown cause. So the zero of these shifts is unsure by about that much, and those from the blank were mostly more negative than the measured ones.", "threshold_shift_of_all_cells_V": {"mean": -0.235, "standard_error": 0.078, "cells": 127, "mean_from_the_stack_with_no_layer": -0.021}, "r2SCAN": {"vacuum_step_hafnia_less_silica_eV": -0.695, "slab_gap_eV": 4.434, "highest_filled_state_shares": {"O": 0.95, "Si": 0.01, "Hf": 0.04, "Mg": 0.0}, "lowest_empty_state_shares": {"O": 0.48, "Si": 0.03, "Hf": 0.47, "Mg": 0.03}, "threshold_shift_V": -1.385, "largest_force_left_eV_per_angstrom": 0.101, "dopants": {"Mg": {"effective_coordination_number": 4.52, "oxygen_bond_angstrom": 2.059, "share_of_its_oxygens_on_Si": 0.53, "share_of_its_oxygens_on_Hf": 0.8}}, "Si_O_Si_bridges": 43, "oxygens_on_one_Si": 10, "O_O_bonds": 0}, "structure_from_the_learned_potentials": {"cell_angstrom": [10.5, 10.5, 27.0], "elements": "O O O O O Si O Si O O O O Si O Si O Si O Si O O O O Si O Si Si Si O Si O O O Si O Si Si O Si Si O O Si O O Si O Si O O O O O O O Si Si O O O O Si O O O O O O Si O O Si O Hf O O O O Hf Hf O O Hf O O Hf O O Hf O Hf O O O O O Hf O Hf O O O O O O O Hf O O O Hf Hf Hf O O Hf O Hf Hf O O O Hf Hf Hf O O O O O O Hf Hf Hf O O Hf O O O O O O Hf Mg Mg O O Mg O Mg O", "tags": "00010111010101100110000000010110111000000010110111001100010111111011110112222121121122112121222212112222122121122112121222111122211211121111121211111111", "positions_angstrom": [[1.98, 3.914, 7.808], [7.871, 2.614, 7.925], [5.545, 5.747, 6.429], [5.128, 8.139, 10.212], [4.013, 0.08, 5.849], [1.338, 1.606, 11.767], [4.082, 5.319, 10.578], [0.95, 4.728, 11.613], [9.98, 6.447, 5.048], [8.513, 3.402, 10.422], [4.756, 4.007, 8.197], [7.144, 9.632, 9.676], [0.583, 4.335, 8.537], [8.04, 10.313, 12.208], [4.033, 8.881, 11.136], [0.914, 9.46, 8.787], [7.845, 2.907, 6.31], [0.714, 3.111, 11.932], [2.023, 10.474, 9.353], [8.814, 4.104, 5.789], [8.344, 1.584, 5.475], [6.611, 7.559, 8.107], [1.002, 4.284, 5.394], [5.262, 9.753, 6.465], [1.362, 9.98, 6.273], [8.335, 0.04, 5.997], [10.143, 5.045, 5.888], [7.222, 3.038, 11.322], [5.351, 8.254, 5.842], [8.407, 6.659, 15.752], [1.425, 1.199, 10.215], [2.798, 0.661, 8.101], [1.156, 7.01, 14.273], [7.647, 0.235, 10.721], [2.873, 1.504, 12.334], [9.176, 7.733, 5.686], [5.084, 4.227, 6.628], [10.095, 8.07, 6.983], [2.203, 3.553, 6.219], [0.196, 9.522, 7.338], [6.27, 3.27, 6.06], [4.989, 9.603, 8.052], [4.492, 1.498, 11.628], [9.394, 0.018, 7.252], [8.892, 0.956, 9.912], [4.764, 4.005, 9.88], [2.123, 1.965, 5.914], [3.752, 5.948, 12.097], [6.572, 1.539, 10.846], [8.841, 6.549, 14.171], [6.756, 10.362, 6.336], [8.835, 9.25, 5.068], [3.106, 9.593, 13.878], [2.779, 9.445, 10.318], [10.26, 2.956, 8.71], [2.582, 0.539, 6.502], [6.294, 7.138, 6.559], [3.541, 7.592, 12.003], [7.734, 7.048, 5.878], [4.689, 5.719, 13.417], [10.332, 5.679, 12.293], [10.273, 6.859, 13.422], [6.16, 4.082, 10.732], [2.331, 5.17, 12.319], [4.711, 10.343, 11.575], [10.331, 5.324, 7.49], [4.171, 2.531, 10.386], [0.894, 4.951, 10.0], [8.863, 2.417, 9.191], [7.758, 2.802, 12.819], [3.7, 4.014, 5.811], [5.988, 8.74, 9.013], [8.618, 2.441, 18.317], [1.718, 7.395, 20.425], [5.215, 0.712, 21.952], [10.467, 1.026, 20.126], [5.214, 3.519, 21.89], [3.62, 7.098, 16.133], [8.718, 2.145, 20.42], [3.597, 0.926, 14.322], [7.301, 0.077, 17.4], [1.715, 0.712, 21.948], [3.391, 3.613, 17.532], [6.969, 2.539, 16.223], [5.219, 8.772, 21.898], [5.219, 7.396, 20.429], [10.068, 8.42, 12.939], [10.38, 2.546, 16.371], [3.468, 10.061, 21.524], [4.934, 9.728, 17.542], [10.469, 10.063, 21.522], [3.371, 4.433, 15.612], [3.467, 1.027, 20.132], [8.718, 5.96, 21.95], [5.213, 5.959, 21.952], [6.972, 8.804, 19.947], [1.396, 0.986, 16.841], [10.467, 6.279, 20.13], [8.764, 1.272, 16.625], [1.595, 0.851, 14.866], [1.716, 5.959, 21.946], [3.467, 6.279, 20.13], [1.714, 3.519, 21.885], [6.967, 6.28, 20.137], [5.061, 2.026, 13.048], [3.461, 3.549, 19.935], [10.465, 4.808, 21.514], [5.337, 7.426, 18.322], [10.467, 8.799, 19.944], [8.722, 4.924, 17.975], [10.383, 3.889, 17.908], [3.464, 4.809, 21.516], [5.216, 2.145, 20.423], [5.209, 2.436, 18.325], [2.158, 9.728, 17.267], [6.969, 10.062, 21.528], [5.44, 0.523, 15.034], [1.716, 2.144, 20.416], [6.878, 8.653, 17.792], [1.721, 8.77, 21.894], [8.716, 3.521, 21.889], [10.462, 3.55, 19.932], [1.12, 9.415, 13.976], [4.852, 5.686, 15.474], [3.492, 8.312, 17.784], [8.463, 0.715, 14.68], [6.966, 3.553, 19.937], [6.968, 1.03, 20.138], [8.719, 8.771, 21.902], [5.128, 4.762, 17.385], [0.018, 9.148, 15.548], [6.966, 4.81, 21.521], [7.013, 3.97, 17.762], [5.496, 1.006, 16.953], [8.688, 7.965, 18.338], [8.722, 0.713, 21.949], [10.495, 8.497, 17.534], [1.75, 2.348, 18.298], [3.51, 1.775, 16.377], [9.901, 6.698, 16.479], [10.144, 0.103, 17.528], [3.476, 8.803, 19.942], [1.634, 4.779, 17.458], [8.719, 7.398, 20.43], [6.714, 1.817, 14.198], [9.159, 1.349, 12.953], [1.632, 7.455, 18.23], [7.123, 5.622, 16.012], [8.488, 9.252, 14.091], [0.428, 0.566, 12.609], [1.753, 6.099, 15.955], [7.655, 8.163, 15.845]]}, "structure_after_r2SCAN": {"cell_angstrom": [10.5, 10.5, 27.0], "elements": "O O O O O Si O Si O O O O Si O Si O Si O Si O O O O Si O Si Si Si O Si O O O Si O Si Si O Si Si O O Si O O Si O Si O O O O O O O Si Si O O O O Si O O O O O O Si O O Si O Hf O O O O Hf Hf O O Hf O O Hf O O Hf O Hf O O O O O Hf O Hf O O O O O O O Hf O O O Hf Hf Hf O O Hf O Hf Hf O O O Hf Hf Hf O O O O O O Hf Hf Hf O O Hf O O O O O O Hf Mg Mg O O Mg O Mg O", "tags": "00010111010101100110000000010110111000000010110111001100010111111011110112222121121122112121222212112222122121122112121222111122211211121111121211111111", "positions_angstrom": [[1.98, 3.914, 7.808], [7.871, 2.614, 7.925], [5.545, 5.747, 6.429], [5.126, 8.212, 10.24], [4.013, 0.08, 5.849], [1.176, 1.663, 11.658], [3.949, 5.336, 10.501], [0.825, 4.789, 11.582], [9.98, 6.447, 5.048], [8.453, 3.48, 10.373], [4.756, 4.007, 8.197], [7.157, 9.667, 9.615], [0.583, 4.335, 8.537], [7.942, 10.342, 12.16], [3.996, 8.95, 11.133], [0.914, 9.46, 8.787], [7.845, 2.907, 6.31], [0.61, 3.176, 11.869], [1.978, 10.52, 9.337], [8.814, 4.104, 5.789], [8.344, 1.584, 5.475], [6.611, 7.559, 8.107], [1.002, 4.284, 5.394], [5.262, 9.753, 6.465], [1.362, 9.98, 6.273], [8.335, 0.04, 5.997], [10.143, 5.045, 5.888], [7.15, 3.096, 11.251], [5.351, 8.254, 5.842], [8.069, 6.829, 15.476], [1.323, 1.268, 10.111], [2.798, 0.661, 8.101], [0.905, 7.113, 14.185], [7.618, 0.283, 10.667], [2.716, 1.534, 12.213], [9.176, 7.733, 5.686], [5.084, 4.227, 6.628], [10.095, 8.07, 6.983], [2.203, 3.553, 6.219], [0.196, 9.522, 7.338], [6.27, 3.27, 6.06], [4.989, 9.603, 8.052], [4.331, 1.553, 11.572], [9.394, 0.018, 7.252], [8.9, 1.002, 9.92], [4.688, 4.032, 9.85], [2.123, 1.965, 5.914], [3.631, 6.001, 12.0], [6.567, 1.597, 10.74], [8.568, 6.973, 13.891], [6.756, 10.362, 6.336], [8.835, 9.25, 5.068], [2.895, 9.664, 13.755], [2.754, 9.552, 10.333], [10.26, 2.956, 8.71], [2.582, 0.539, 6.502], [6.294, 7.138, 6.559], [3.445, 7.641, 11.927], [7.734, 7.048, 5.878], [4.592, 5.76, 13.282], [10.152, 5.676, 12.261], [10.094, 7.003, 13.217], [6.067, 4.139, 10.707], [2.194, 5.269, 12.284], [4.667, 10.418, 11.583], [10.331, 5.324, 7.49], [4.092, 2.55, 10.304], [0.84, 5.012, 9.974], [8.852, 2.454, 9.194], [7.633, 2.883, 12.762], [3.7, 4.014, 5.811], [5.992, 8.75, 9.011], [8.33, 2.571, 18.131], [1.393, 7.562, 20.223], [4.89, 0.879, 21.751], [10.142, 1.192, 19.924], [4.889, 3.686, 21.689], [3.403, 7.206, 15.925], [8.393, 2.312, 20.218], [3.371, 0.996, 14.198], [7.013, 0.197, 17.256], [1.39, 0.879, 21.746], [3.134, 3.735, 17.35], [6.687, 2.647, 16.065], [4.894, 8.939, 21.697], [4.894, 7.563, 20.228], [10.114, 8.482, 12.549], [10.104, 2.635, 16.175], [3.143, 10.227, 21.322], [4.602, 9.883, 17.428], [10.144, 10.229, 21.32], [3.166, 4.555, 15.432], [3.142, 1.193, 19.931], [8.393, 6.126, 21.748], [4.888, 6.125, 21.751], [6.646, 8.971, 19.746], [1.132, 1.111, 16.624], [10.142, 6.445, 19.929], [8.492, 1.361, 16.484], [1.35, 0.979, 14.662], [1.391, 6.125, 21.744], [3.142, 6.446, 19.928], [1.389, 3.686, 21.684], [6.642, 6.447, 19.936], [4.88, 2.156, 12.955], [3.136, 3.715, 19.734], [10.14, 4.975, 21.313], [5.011, 7.555, 18.119], [10.142, 8.966, 19.743], [8.442, 5.037, 17.732], [10.113, 4.012, 17.692], [3.138, 4.976, 21.315], [4.891, 2.311, 20.222], [4.895, 2.582, 18.138], [1.852, 9.771, 16.801], [6.644, 10.229, 21.327], [5.2, 0.597, 14.907], [1.391, 2.311, 20.215], [6.553, 8.783, 17.614], [1.396, 8.937, 21.692], [8.391, 3.687, 21.687], [10.137, 3.717, 19.73], [0.903, 9.491, 13.807], [4.69, 5.81, 15.323], [3.17, 8.436, 17.551], [8.176, 0.816, 14.578], [6.64, 3.72, 19.736], [6.642, 1.196, 19.937], [8.394, 8.938, 21.7], [4.888, 4.899, 17.22], [-0.458, 9.266, 15.213], [6.64, 4.976, 21.32], [6.747, 4.069, 17.598], [5.224, 1.122, 16.807], [8.376, 8.119, 18.132], [8.397, 0.88, 21.748], [10.166, 8.581, 17.251], [1.454, 2.486, 18.093], [3.238, 1.898, 16.207], [9.51, 6.841, 16.242], [9.904, 0.181, 17.308], [3.151, 8.969, 19.741], [1.362, 4.907, 17.234], [8.394, 7.565, 20.228], [6.498, 1.925, 14.098], [9.002, 1.429, 12.93], [1.312, 7.636, 18.044], [6.867, 5.71, 15.663], [8.284, 9.31, 13.978], [0.236, 0.634, 12.456], [1.696, 6.06, 15.634], [7.236, 8.264, 15.672]]}, "run_times": ["melt and quench of 2 cells with the learned potential PET-MAD, 64 runs (152 atoms): 2,771 to 5,399 s each on 4 vCPUs (AMD EPYC, Intel Xeon).", "r²SCAN relaxation, 128 runs (152 atoms): 72 to 537 s each on 16 vCPUs (AMD EPYC, Intel Xeon).", "HSE06 single point, 4 runs (152 atoms): 340 to 747 s each on 16 vCPUs (AMD EPYC, Intel Xeon)."]}